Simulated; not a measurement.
{"formula": "EuCd2P2", "space_group": "P-3m1", "property": "a calculation that gave no result", "of": "relaxed structure and ground state", "method": {"name": "r²SCAN", "program": "ABINIT 10.8.3", "in_general": "The crystal is relaxed with density functional theory in ABINIT, a plane-wave PAW code, using r²SCAN, a meta-GGA functional, with spin. DFT starts from a learned potential's guess (PET-MAD or PET-OMat) where that lies near the starting structure, and from the starting structure too where the guess goes far. A few collinear magnetic orders are tried wherever a moment survives, and the relaxation keeps the starting symmetry unless such an order lowers it. All this is at 0 K, for perfectly ordered crystals, without zero-point energy, spin–orbit coupling, a Hubbard U or long-range dispersion forces. ABINIT's PAW files are the JTH set, which was made with PBE."}, "notes": ["Its times may leave out other runs that it had begun."], "structure": {"relaxed_in": null, "starting_structure": "a calculated one from the Materials Project", "before_relaxation": {"space_group": "P-3m1", "cell": {"a": 4.34, "c": 7.133}, "sites": [["Eu", "1a", 0, 0, 0], ["Cd", "2d", "1/3", "2/3", 0.3616], ["P", "2d", "1/3", "2/3", 0.753]]}}, "notes_on_the_results": {"notes": ["The electrons did not reach self-consistency."]}, "run_times": {"this_calculation": ["ABINIT, r²SCAN single point, with its SCF unconverged, 2 runs (5 atoms, 75 k-points, spin-polarised, light settings): 28 min each on 16 vCPUs (AMD EPYC).", "ABINIT, check of an input that wasn't run, unfinished: 2 s on 16 vCPUs (AMD EPYC).", "Together these used 15 vCPU-hours."]}}